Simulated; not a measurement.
{"formula": "TiRhP", "space_group": "Pnma", "property": "orbital make-up of the electronic states", "method": {"name": "r²SCAN, with Löwdin's projections of the states", "program": "our DFT code", "known_error": "In our tests on 61 crystals, our DFT code and VASP agreed within 0.05 eV on a centre and 1 point on a share nine times in ten, but another choice of orbitals often changes a share by 10 to 60% of itself, and typically moves a centre by 0.1 eV, or by 0.3 for an early metal's d and 0.7 for a metal's p."}, "notes": ["Our DFT code projects the states on free atoms' orbitals, made orthogonal by Löwdin's method, and our own script averages over energy, so counts and shares are approximate.", "A shell's centre is the mean energy of the middle 80% of its filled states, over all its element's atoms, and its marks are the means around their 10% and 90% points. Its count includes its share of the bonds, so a formally empty shell has one too.", "Energies are from the Fermi level, and states are counted down to −12 eV, or −17 for Ti 3d and P 3p. A shell may have gaps between its marks, so its centre is a mean and needn't be a level. Weight in a distant band can pull a mark far out, and the centre too.", "Densities of states are of both spins, and are converged to about 5%, except beside narrow peaks and in dips. Those at the Fermi level are averaged over about 0.1 eV, so beside a steep edge they take in its tail.", "The rest of the states lies in shells that aren't named, such as most elements' outer s, or in no orbital, as between the atoms. Most metals' empty p shells aren't projected on, so their neighbours' counts and shares take in part of that weight."], "caution": "The crystal's structure or ground state is in some doubt; see the notes after the results.", "values": {"filled_shells": {"Ti 3d": {"electrons_per_atom": 3.0, "centre_eV": -2.31, "lower_mark_eV": -6.5, "upper_mark_eV": -0.4}, "Rh 4d": {"electrons_per_atom": 8.2, "centre_eV": -3.51, "lower_mark_eV": -6.1, "upper_mark_eV": -1.2}, "P 3p": {"electrons_per_atom": 3.7, "centre_eV": -5.17, "lower_mark_eV": -7.0, "upper_mark_eV": -1.6}}, "states_at_the_fermi_level_per_eV_per_atom": 0.14, "mean_states_per_eV_per_atom_in_ranges_from_the_fermi_level": {"−1.5 to 0 eV": 0.59, "−0.3 to 0 eV": 0.41, "0 to 0.3 eV": 0.12, "0 to 1.5 eV": 0.73}, "shares_at_the_fermi_level_percent": {"Ti 3d": 56, "Rh 4d": 31, "P 3p": 8, "the rest": 5}, "states_at_the_fermi_level_per_eV_per_atom_of_its_element": {"Ti 3d": 0.23, "Rh 4d": 0.13, "P 3p": 0.034}}, "structure": {"cell": {"a": 6.232, "b": 3.674, "c": 7.164}, "sites": [["Ti", "4c", 0.0287, 0.25, 0.1756], ["Rh", "4c", 0.1455, 0.25, 0.5645], ["P", "4c", 0.255, 0.25, 0.8762]], "relaxed_in": "r²SCAN", "starting_structure": "a calculated one, made by putting other elements into a structure from the Materials Project or the Crystallography Open Database and relaxing it with the learned potential PET-OMat"}, "ground_state": {"method": "r²SCAN", "program": "our DFT code", "energy_above_hull_meV_per_atom": 0, "magnetic_order": "none"}, "notes_on_the_results": {"notes": ["Within 1.5 eV of the Fermi level the density of states, per eV and atom and averaged over about 0.1 eV, is highest (1.26) at the upper end of that range. Within 1.5 eV of the Fermi level it is lowest (0.097) at +0.10 eV.", "The remaining notes are on the crystal's structure and ground state.", "The ground state's bands, in r²SCAN, touch or overlap only slightly, and that functional can close a real gap."]}, "run_times": {"this_property": ["Our DFT code, r²SCAN single point with density of states (12 atoms, 300 k-points, 1,782-point k-mesh for the density of states): 28 s on 16 vCPUs (AMD EPYC)."]}}